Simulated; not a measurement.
{"formula": "AgGaS2", "space_group": "I-42d", "property": "core-level binding energy in X-ray photoemission", "of": {"line": "Ag 3d5/2"}, "method": {"name": "HSE06 without the valence electrons' spin–orbit coupling, with a core electron taken out of one atom in a supercell of 64 atoms, and the valence electrons relaxed (ΔSCF)", "program": "dft", "known_error": "In our tests without moments, this calculation in HSE06 put 15 measured lines of elements past Ti too low by 0.4 to 2.8 eV, so only differences between one element's crystals should be set against measurements."}, "notes": ["The hole leaves the supercell charged. The DFT code adds 0.30 eV for its periodic images, with the electrons' permittivity of 6.0 to 6.3 that it gives in r²SCAN.", "Counted from the valence band's top, an energy tells as much of that top as of the atom's charge, and a spectrum that is counted from the Fermi level would lie higher.", "The energies are the calculation's own, with no measured line to set their scale. In the supercell, the DFT code's search for a lower state of the electrons was off. Satellites, vibrations and surfaces are left out.", "The remaining notes are on the crystal's structure and ground state.", "r²SCAN puts Cu's and Ag's filled d levels too high, so such a compound's gap is typically 0.6 to 1.1 eV too narrow, and can close."], "values": {"binding_energy_from_the_valence_band_top_eV": 364.81, "counted_from": "the valence band's top"}, "structure": {"cell": {"a": 5.756, "c": 10.391}, "sites": [["Ag", "4a", 0, 0, 0], ["Ga", "4b", 0, 0, 0.5], ["S", "8d", 0.2893, 0.25, 0.125]], "relaxed_in": "r²SCAN", "starting_structure": "a measured one from the Crystallography Open Database"}, "ground_state": {"method": "r²SCAN", "program": "dft", "energy_above_hull_meV_per_atom": 0, "magnetic_order": "none"}, "notes_on_the_results": {"notes": ["The same calculation in plain r²SCAN gives 367.52 eV. Part of that difference is the core's own, and alike in all of the element's crystals."]}, "run_times": {"this_property": ["HSE06 single point (8 atoms, 72 k-points): 21 s on 16 vCPUs (AMD EPYC).", "r²SCAN DFPT permittivity and Born charges with their ground state (8 atoms, 5×5×5 k-mesh, further k-points of its own for the field's response): 25 s on 16 vCPUs (AMD EPYC).", "pydefect, image-charge correction: 2 s on 4 vCPUs (AMD EPYC).", "HSE06 ΔSCF core-level binding energy from a ground state and a spin-polarised core-hole run (64 atoms, 9 k-points): 42 min on 32 vCPUs (AMD EPYC).", "r²SCAN single point (8 atoms, 72 k-points): 4 s on 4 vCPUs (AMD EPYC).", "r²SCAN ΔSCF core-level binding energy from a ground state and a spin-polarised core-hole run (64 atoms, 9 k-points): 1.9 min on 16 vCPUs (AMD EPYC).", "Together these used 23 vCPU-hours."]}}